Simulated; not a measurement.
{"formula": "Ca3Pd5Al2", "space_group": "P4/mbm", "property": "Bader charges", "method": {"name": "r²SCAN, with Bader's analysis of the density", "program": "our DFT code", "known_error": "In our tests on over 100 crystals, our DFT code's and VASP's mean charges of an element differed by 0.01 e in the median, and by about 0.3 e at most, in perchlorates, where our DFT code's match a calculation with all the electrons."}, "notes": ["Sites are numbered by element in the order of the structure's list, and are given only where an element's atoms differ by 0.05 e or more.", "A Bader charge is not an oxidation state: in a salt it's usually smaller, and in an alloy it also counts how the atoms share the space.", "Our own script averages the atoms' charges, and gives any maximum of the density on a bond between two like atoms of a non-metal or metalloid to those atoms.", "Electrons between the atoms, as in an electride, count as an atom's unless the density has a maximum there."], "values": {"mean_charges_e": {"Ca": 1.38, "Pd": -1.5, "Al": 1.68}, "charges_of_unlike_sites_e": {"Pd1": -1.6, "Pd2": -1.47}, "mean_basin_volumes_Å3": {"Ca": 13.8, "Pd": 27.5, "Al": 7.6}}, "structure": {"cell": {"a": 10.395, "c": 3.594}, "sites": [["Ca", "2a", 0, 0, 0], ["Ca", "4g", 0.1765, 0.6765, 0], ["Pd", "2c", 0, 0.5, 0.5], ["Pd", "8j", 0.0693, 0.2231, 0.5], ["Al", "4g", 0.3801, 0.8801, 0]], "relaxed_in": "r²SCAN", "starting_structure": "a calculated one from the Alexandria database"}, "ground_state": {"method": "r²SCAN", "program": "our DFT code", "energy_above_hull_meV_per_atom": 91, "magnetic_order": "none"}, "run_times": {"this_property": ["Our DFT code, r²SCAN single point with Bader charges (20 atoms, 224 k-points): 32 s on 16 vCPUs (Intel Xeon)."]}}